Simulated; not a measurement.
{"formula": "Fe2CoPt", "space_group": "P4/mmm", "property": "magnetocrystalline anisotropy and orbital moments", "method": {"name": "r²SCAN with spin–orbit coupling, in the projected form, by second variation, summed by tetrahedra", "program": "dft", "known_error": "On 20 ferromagnetic metals in our tests, given their measured structures and orders, it had the measured easy direction for 16 and the anisotropy constant within a factor of two for 10, but another order can reverse its sign. r²SCAN has no unique form for spins that can tilt. On 60 random magnets with small cells, in the DFT code but with smearing, older PAW data and coarser k-meshes, the spin–orbit part in its multicollinear form, which we trust less, differed from the projected form's by a median of 21%, and had the other sign for 6. In the projected form, second variation came within 10% of self-consistent runs for 56 of the 58 of those that had both."}, "notes": ["In the calculated order, spins are parallel out to 2.92 Å, and opposed in all of the Fe–Fe pairs at 3.54 Å and in none of the Co–Co pairs at 3.96 Å. The real crystal's pattern can be another.", "The anisotropy is for 0 K, and includes the dipolar energy. We haven't tested the orbital moments against measurements.", "The remaining notes are on the crystal's structure and ground state.", "r²SCAN puts the magnetic metals Cr, Fe and Co too low in energy beside many of their compounds, so one that has been made can seem unstable, most of all where that element is among its competing phases.", "r²SCAN can give a metal moments that are too large, or that the real one lacks, and can choose the wrong order."], "caution": "Some of these results are doubtful; see the notes after them.", "structure": {"cell": {"a": 2.803, "c": 6.461}, "sites": [["Fe", "2g", 0, 0, 0.226], ["Co", "1c", 0.5, 0.5, 0], ["Pt", "1d", 0.5, 0.5, 0.5]], "relaxed_in": "r²SCAN", "starting_structure": "a calculated one from the Alexandria database"}, "values": {"anisotropy_constant_MJ_per_m3": -2.31, "anisotropy_energy_meV_per_magnetic_atom": -0.24, "easy_plane_at_right_angles_to": "c", "direction_is_clear_of_the_k_point_error": true, "orbital_moments_μB": {"spins along c": {"Fe": 0.065, "Co": 0.065}, "spins along a": {"Fe": 0.042, "Co": 0.059}}}, "ground_state": {"method": "r²SCAN", "program": "dft", "energy_above_hull_meV_per_atom": 62, "magnetic_order": "antiferromagnetic"}, "notes_on_the_results": {"notes": ["Spin–orbit coupling is added to the collinear state by second variation. In r²SCAN the spin moments within atomic spheres are Fe ±3.19, Co ±1.97 μB. The magnetic atoms are taken to be those of Fe and Co.", "The spins lie in the plane at right angles to c. Along c they cost 0.244 meV per magnetic atom more, so K = −2.31 MJ/m³, to within about 0.07 from the k-points and how they are summed.", "In meV per magnetic atom, the energy along a less that along c is made of −0.072 from spin–orbit coupling in second variation with smearing, +0.003 from removing the smearing and −0.175 from the dipolar fields between the atoms (without a sample's shape). Half the change in each element's spin–orbit energy is Fe +0.152, Co +0.078, Pt −0.290. That splits what two elements cause together equally between them, and would add up to the first part if second order were exact.", "Orbital moments are means over a site's atoms, projected on orthogonalised (Löwdin) atomic orbitals, in second variation, and positive where parallel to the atom's spin.", "The elements' parts nearly cancel, so second variation may be far off a self-consistent result.", "The dipolar part is summed over the spin density of the run without spin–orbit coupling. It leaves out each atom's field on itself, taking an atom to be all the points that lie nearest to it.", "In its projected form, r²SCAN sees the spin density only along the direction that is being tested, so a tilt of the spins away from that direction has no exchange field.", "The finest k-mesh has 13,689 points. The directions' energies are summed on it by tetrahedra, which have no smearing but converge more slowly with the k-mesh. The density, the spin and orbital moments and the elements' shares have a Gaussian smearing of 0.1 eV. The PAW data and the cutoff, of 627 eV, are the defaults of the DFT code."]}, "run_times": {"this_property": ["r²SCAN single point (8 atoms, 507 k-points, spin-polarised): 34 s on 4 vCPUs (Intel Xeon).", "NumPy and SciPy, dipolar sum over the spin density: 6 s on 4 vCPUs (Intel Xeon).", "r²SCAN single point with force-theorem magnetic anisotropy, continued from the converged state, 2 runs (8 atoms, 507 k-points, spin-polarised): 7.2 min (4,056-point k-mesh for the non-self-consistent bands) and 15 min (13,689-point k-mesh for the non-self-consistent bands) on 4 vCPUs (Intel Xeon).", "Together these used 91 vCPU-minutes."]}}